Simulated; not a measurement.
{"formula": "Cs2LiTiCl6", "space_group": "Immm", "property": "Bader charges", "method": {"name": "r²SCAN+U+rVV10 (U = 1.4 eV on Ti), with Bader's analysis of the density", "program": "our DFT code", "known_error": "In our tests on over 100 crystals, our DFT code's and VASP's mean charges of an element differed by 0.01 e in the median, and by about 0.3 e at most, in perchlorates, where our DFT code's match a calculation with all the electrons."}, "notes": ["A Bader charge is not an oxidation state: in a salt it's usually smaller, and in an alloy it also counts how the atoms share the space.", "Our own script averages the atoms' charges, and gives any maximum of the density on a bond between two like atoms of a non-metal or metalloid to those atoms.", "The remaining notes are on the crystal's structure and ground state.", "In our tests on five chlorides and bromides, the gap in r²SCAN with a U was up to 1.5 eV too narrow.", "r²SCAN+U+rVV10 can choose the wrong magnetic order, or give one to a crystal that really has none.", "A U can give moments to a compound with one d electron that really has none, as it does the metal SrVO₃, and VO₂, whose ions really pair.", "With a U, an order of the d orbitals can distort a crystal far more than it really does."], "caution": "The crystal's structure or ground state is in some doubt; see the notes after the results.", "structure": {"cell": {"a": 7.117, "b": 7.165, "c": 10.124}, "sites": [["Cs", "4i", 0, 0, 0.251], ["Li", "2b", 0, 0.5, 0.5], ["Ti", "2d", 0.5, 0, 0.5], ["Cl", "4j", 0.5, 0, 0.2562], ["Cl", "8n", 0.2402, 0.2577, 0]], "relaxed_in": "r²SCAN+U+rVV10 (U = 1.4 eV on Ti)", "starting_structure": "a calculated one from the Alexandria database"}, "values": {"mean_charges_e": {"Cs": 0.87, "Li": 0.92, "Ti": 1.94, "Cl": -0.77}, "mean_basin_volumes_Å3": {"Cs": 33.9, "Li": 3.9, "Ti": 9.5, "Cl": 29.5}}, "ground_state": {"method": "r²SCAN+U+rVV10", "program": "our DFT code", "energy_above_hull_meV_per_atom": 0, "magnetic_order": "ferromagnetic", "kind_of_order_is_decided_in_this_method": false}, "notes_on_the_results": {"notes": ["The remaining notes are on the crystal's structure and ground state.", "The crystal's structure is within 0.1 Å of space group Fm-3m.", "The crystal's relaxation began in space group Fm-3m with 10 atoms in the primitive cell, and didn't keep that symmetry.", "The magnetic order is undecided, since the lowest states are too close to rank with confidence. The spins lie 7.1 Å or more apart and hardly couple, so they would be paramagnetic at all but the lowest temperatures.", "The gap depends on the order: in r²SCAN+U+rVV10 and on the same k-points, another state, with opposed spins and no net moment, has a gap that is 0.20 eV wider."]}, "run_times": {"this_property": ["Our DFT code, r²SCAN+U+rVV10 single point with Bader charges (10 atoms, 144 k-points, spin-polarised): 21 s on 16 vCPUs (Intel Xeon)."]}}